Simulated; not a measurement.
{"formula": "MgAl2GeN4", "space_group": "I-42m", "property": "band gap's change with temperature", "method": {"name": "the non-adiabatic theory of Allen, Heine and Cardona, with r²SCAN's electrons and harmonic phonons from displaced atoms in a supercell, and a learned potential's thermal expansion", "program": "VASP 6.6.1, with our DFT code for the Born charges, the electronic permittivity and the expansion's effect on the gap; UPET 0.3.1 for the learned potentials; phonopy 4.13.0 to test the phonons; and our own scripts for the force constants, the longest polar waves, Fröhlich's estimate and the expansion", "known_error": "In our tests on tetrahedral group IV, III–V and II–VI semiconductors, 12 slopes near 300 K were typically 12% off measurement, mostly too gentle, and 15 zero-point shifts 40% off (most against the values in Miglio et al., arXiv:2011.12765), mostly too large in size, but other crystals may err far more: in LiH the method missed nearly all of the gap's measured fall from 0 to 300 K."}, "notes": ["Each shift, and each change of the cell, is from the static crystal, whose atoms are at rest. A band edge's shift is positive upward in energy. The edges' wave vectors are the ground state's, and a real or warm crystal may order its valleys otherwise. Excitons, spin–orbit coupling and the phonons' anharmonicity are left out.", "The thermal expansion is by the quasi-harmonic approximation to first order, in the learned potential PET-OMAD, on a structure that the potential relaxed and DFT didn't. Its strains are put on the cell that is given, and DFT gives their effect on the gap.", "Such potentials' expansions are typically 10 to 20% off measurement, and sometimes far more, and they often err on which axis expands more.", "The phonons were calculated in one supercell, of 64 atoms and with one wave vector for its electrons, and interpolated to a mesh of 20×20×20, with a correction for longer polar waves.", "A broadening of the levels by 20 meV leaves the polar phonons' part of the slope unsure by about 20%, and usually too steep.", "The interpolation has the atoms' dipoles but not their quadrupoles, which overstates the piezoelectric coupling to sound, and can steepen the gap's fall by a few hundredths of a meV/K.", "Fröhlich's binding, αħω, is what the field of the polar phonons alone would give a carrier at its band edge, and is only for comparison. Its mass is the square of the mean of √m over directions and over the edge's bands, a polar phonon's energy from the edge.", "The gap at 300 K is the ground state's gap plus the shift, so it has that gap's error.", "The remaining notes are on the crystal's structure and ground state.", "The gap in r²SCAN is typically 20 to 30% too narrow, by our tests."], "structure": {"cell": {"a": 4.501, "c": 8.716}, "sites": [["Mg", "2a", 0, 0, 0], ["Al", "4d", 0, 0.5, 0.25], ["Ge", "2b", 0, 0, 0.5], ["N", "8i", 0.2318, 0.2318, 0.3687]], "relaxed_in": "r²SCAN", "starting_structure": "a calculated one from the Alexandria database"}, "values": {"slope_at_300_K_meV_per_K": -0.6, "zero_point_shift_meV": -430, "shift_at_300_K_meV": -517, "change_from_0_to_300_K_meV": -87, "band_gap_at_300_K_in_r²SCAN_eV": 3.43, "by_vibrations_at_a_fixed_lattice": {"slope_at_300_K_meV_per_K": -0.5, "zero_point_shift_meV": -360, "shift_at_300_K_meV": -435}, "by_thermal_expansion": {"slope_at_300_K_meV_per_K": -0.1, "zero_point_shift_meV": -70, "shift_at_300_K_meV": -82}, "valence_edge_at_a_fixed_lattice": {"at": "Γ", "slope_at_300_K_meV_per_K": 0.29, "zero_point_shift_meV": 215, "shift_at_300_K_meV": 258}, "conduction_edge_at_a_fixed_lattice": {"at": "Γ", "slope_at_300_K_meV_per_K": -0.21, "zero_point_shift_meV": -145, "shift_at_300_K_meV": -176}, "frohlich_coupling": {"hole": 1.9, "electron": 0.68}, "frohlich_binding_meV": {"hole": 198, "electron": 71}, "frohlich_mass_m_e": {"hole": 2.7, "electron": 0.35}, "mean_electronic_permittivity": 4.5, "mean_static_permittivity": 8.2, "mean_polar_phonon_meV": 104, "mean_phonon_meV": 61, "rms_displacement_along_one_axis_pm": {"N": {"0 K": 4.8, "300 K": 6.1}, "Mg": {"0 K": 4.7, "300 K": 6.5}, "Al": {"0 K": 4.2, "300 K": 5.7}, "Ge": {"0 K": 3.2, "300 K": 5.2}}, "volume_change_in_a_learned_potential_percent": {"0 K": 0.86, "300 K": 1.01}, "axes_change_at_300_K_in_a_learned_potential_percent": {"a": 0.38, "c": 0.26}}, "ground_state": {"method": "r²SCAN", "program": "our DFT code", "energy_above_hull_meV_per_atom": 38, "band_gap_eV": 3.95, "magnetic_order": "none"}, "notes_on_the_results": {"notes": ["A second learned potential, PET-MAD, gives its own expansion, likewise of a structure that it relaxed, which moves the gap by −65 meV at 0 K and −74 meV at 300 K, with a slope of −0.082 meV/K.", "Halving that mesh moves the shifts at 0 and 300 K by 6 and 2 meV, and the slope by 0.02 meV/K.", "In VASP's runs for the vibrations, the gap between the wave vectors of the ground state's edges is 3.94 eV before any shift."]}, "run_times": {"this_property": ["Our DFT code, r²SCAN single point, 8 runs (8 atoms): from 5 s (5×5×5 k-mesh) to 9 s (432 k-points) on 4 vCPUs (AMD EPYC), summing to 66 s.", "Our DFT code, r²SCAN DFPT permittivity and Born charges with their ground state (8 atoms, 5×5×5 k-mesh, further k-points of its own for the field's response): 9 s on 4 vCPUs (Intel Xeon 6975P-C).", "The learned potential PET-OMAD, relaxation, and quasi-harmonic phonons in supercells (8-atom unit cell): 2.0 min on 4 vCPUs (AMD EPYC).", "Our DFT code, r²SCAN single point with band energies, 7 runs (8 atoms, 5×5×5 k-mesh, bands at 39 k-points): 7 to 8 s each on 4 vCPUs (AMD EPYC), summing to 53 s.", "The learned potential PET-MAD, relaxation, and quasi-harmonic phonons in supercells (8-atom unit cell): 2.9 min on 4 vCPUs (AMD EPYC).", "Our DFT code, r²SCAN single point with band energies (8 atoms, 5×5×5 k-mesh, bands at 3 k-points): 5 s on 4 vCPUs (AMD EPYC)."]}}